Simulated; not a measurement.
{"formula": "TaCo4Zn3", "space_group": "I4/mmm", "property": "Bader charges", "method": {"name": "r²SCAN, with Bader's analysis of the density", "program": "our DFT code", "known_error": "In our tests on over 100 crystals, our DFT code's and VASP's mean charges of an element differed by 0.01 e in the median, and by about 0.3 e at most, in perchlorates, where our DFT code's match a calculation with all the electrons."}, "notes": ["A Bader charge is not an oxidation state: in a salt it's usually smaller, and in an alloy it also counts how the atoms share the space.", "Our own script averages the atoms' charges, and gives any maximum of the density on a bond between two like atoms of a non-metal or metalloid to those atoms.", "Electrons between the atoms, as in an electride, count as an atom's unless the density has a maximum there.", "The values leave out spin–orbit coupling.", "The remaining notes are on the crystal's structure and ground state.", "r²SCAN puts the magnetic metals Cr, Fe and Co too low in energy beside many of their compounds, so one that has been made can seem unstable, most of all where that element is among its competing phases.", "r²SCAN can give a metal moments that are too large, or that the real one lacks, and can choose the wrong order."], "caution": "The crystal's structure or ground state is in some doubt; see the notes after the results.", "structure": {"cell": {"a": 4.144, "c": 11.516}, "sites": [["Ta", "2a", 0, 0, 0], ["Co", "8g", 0, 0.5, 0.1274], ["Zn", "2b", 0, 0, 0.5], ["Zn", "4e", 0, 0, 0.2527]], "relaxed_in": "r²SCAN", "starting_structure": "a calculated one from the Alexandria database"}, "values": {"mean_charges_e": {"Ta": 1.1, "Co": -0.35, "Zn": 0.1}, "mean_basin_volumes_Å3": {"Ta": 13.4, "Co": 12.6, "Zn": 11.6}}, "ground_state": {"method": "r²SCAN", "program": "our DFT code", "energy_above_hull_meV_per_atom": 67, "magnetic_order": "antiferromagnetic"}, "notes_on_the_results": {"notes": ["The remaining notes are on the crystal's structure and ground state.", "In its magnetic order, a distortion strains the crystal by up to 2.1%, which is averaged out in the structure that is given."]}, "run_times": {"this_property": ["Our DFT code, r²SCAN single point with Bader charges (16 atoms, 432 k-points, spin-polarised): 5.5 min on 16 vCPUs (AMD EPYC)."]}}